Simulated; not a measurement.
{"formula": "CsRb3Mg2Pb2", "space_group": "Pm", "property": "relaxed structure and formation energy", "method": {"name": "r²SCAN", "program": "our DFT code", "known_error": "On alloys and other crystals with few anions or none in our tests, it missed measured formation enthalpies by 0.05 eV per atom and volumes by 1.5% on average. Its competing phases and elements may have used any of our builds. Put on one zero, their energies agreed within 0.13 meV per atom in nine of ten, but about one magnetic run in fifty ended in another state."}, "notes": ["A learned potential took the relaxation's first steps, and DFT finished it. No distortion of lower symmetry was looked for, except any that an order of spins or orbitals brings, so the crystal may be unstable against one.", "The values with spin–orbit coupling rest on a further run, with no atom moved. All the others leave it out. In our tests on six compounds, our DFT code and VASP differed by 0.01 eV per atom on average in the coupling's effect on the formation energy.", "The hull is built from a list of measured and predicted phases of these elements, in the same method. Most of those were relaxed by a learned potential and then loosely by DFT, which in a few left the potential's cell as it was.", "Without spin–orbit coupling, which lowers free atoms of Tl, Pb, Bi and Po, the cohesive energy is too high.", "A label such as Rb1 counts that element's sites, in the structure's order.", "The formation energy is relative to bcc Cs, bcc Rb, hcp Mg and fcc Pb.", "Our list of phases has no other structure of this formula, so none was compared.", "Its two gaps alone don't show whether spin–orbit coupling has inverted the bands.", "Without spin–orbit coupling, the gap in r²SCAN of a compound of Pb, Bi or Po can be far wider than the real one, as it is in PbTe and Bi₂Te₃."], "caution": "Some of these results are doubtful; see the notes after them.", "structure": {"cell": {"a": 7.346, "b": 6.807, "c": 7.539, "beta": 104.95}, "sites": [["Cs", "1a", 0, 0, 0], ["Rb", "1a", 0.3431, 0, 0.6662], ["Rb", "1b", 0.0752, 0.5, 0.3847], ["Rb", "1b", 0.7312, 0.5, 0.7202], ["Mg", "2c", 0.5408, 0.25, 0.1947], ["Pb", "1a", 0.7812, 0, 0.4529], ["Pb", "1b", 0.2948, 0.5, 0.9408]], "relaxed_in": "r²SCAN", "before_relaxation": {"source": "a calculated one from the Open Quantum Materials Database", "space_group": "Pm", "cell": {"a": 7.393, "b": 6.824, "c": 7.465, "beta": 104.55}, "sites": [["Cs", "1a", 0, 0, 0], ["Rb", "1a", 0.3469, 0, 0.6595], ["Rb", "1b", 0.0655, 0.5, 0.3789], ["Rb", "1b", 0.7188, 0.5, 0.7197], ["Mg", "2c", 0.535, 0.2503, 0.1905], ["Pb", "1a", 0.7835, 0, 0.4504], ["Pb", "1b", 0.2815, 0.5, 0.9348]]}}, "values": {"formation_energy_eV_per_atom": -0.229, "energy_above_hull_meV_per_atom": 3, "cohesive_energy_eV_per_atom": 1.73, "band_gap_eV": 0.17, "gap_is_direct": false, "least_direct_gap_eV": 0.32, "density_g_per_cm3": 3.89, "volume_Å3_per_atom": 45.52, "magnetic_order": "none", "formation_energy_with_spin_orbit_eV_per_atom": -0.248, "band_gap_with_spin_orbit_eV": 0.1, "least_direct_gap_with_spin_orbit_eV": 0.32, "dimensions_of_bonding": 3, "is_polar": true, "nearest_neighbours_Å": {"Mg–Pb": 2.83, "Rb–Pb": 3.95, "Cs–Rb": 3.99, "Rb–Rb": 4.01}, "neighbours": {"Cs": "7 Rb at 3.99 to 5.00 Å, 4 Pb (1 at 4.02, 2 at 4.12 and 1 at 4.13 Å) and 4 Mg (2 at 4.22 and 2 at 4.36 Å)", "Rb1": "4 Pb (1 at 3.95, 1 at 4.02 and 2 at 4.05 Å), 3 Cs (1 at 3.99, 1 at 4.83 and 1 at 5.00 Å), 4 Rb (2 at 4.22 and 2 at 4.39 Å) and 4 Mg (2 at 4.23 and 2 at 4.51 Å)", "Rb2": "5 Rb (3 at 4.01 to 4.22 and 2 at 4.83 to 4.99 Å), 4 Pb (1 at 4.07, 1 at 4.09 and 2 at 4.13 Å), 4 Mg (2 at 4.18 and 2 at 4.38 Å) and 2 Cs at 4.41 Å", "Rb3": "4 Pb (1 at 3.97, 2 at 4.02 and 1 at 4.04 Å), 5 Rb at 4.01 to 4.99 Å, 4 Mg (2 at 4.21 and 2 at 4.50 Å) and 2 Cs at 4.22 Å", "Mg": "2 Pb at 2.83 and 2.84 Å (179° apart), 2 Mg at 3.40 Å, 6 Rb at 4.18 to 4.51 Å and 2 Cs at 4.22 and 4.36 Å", "Pb1 and Pb2": "2 Mg at 2.83 to 2.84 Å (74° apart), 6 Rb at 3.95 to 4.13 Å and 2 Cs at 4.02 to 4.13 Å"}, "lowest_mixture_of_other_formulas": [{"formula": "Rb2MgPb", "space_group": "Cmcm", "share_of_atoms": 0.75, "formation_energy_eV_per_atom": -0.227, "structure_is_from": "OQMD"}, {"formula": "Cs2MgPb", "space_group": "Cmcm", "share_of_atoms": 0.25, "formation_energy_eV_per_atom": -0.246, "structure_is_from": "OQMD"}], "energy_above_that_mixture_meV_per_atom": 3}, "notes_on_the_results": {"notes": ["With a gap as narrow as this crystal's, r²SCAN can put the wrong valley lowest, as it does in Ge.", "No moments survive from a start with parallel spins.", "The band gap is indirect, from the zone-boundary point k = (0.5, 0, −0.5) to Γ. The least direct gap lies at Γ. Here k is in the reciprocal axes of the conventional cell."]}, "run_times": {"relaxation_and_ground_state": ["The learned potential PET-MAD, first guess at the structure, which DFT may not use (8 atoms): 11 s on 4 vCPUs (AMD EPYC).", "Our DFT code, r²SCAN single point, 4 runs (8 atoms): from 9 s (36 k-points, light settings) to 28 s (36 k-points, spin-polarised, light settings) on 4 vCPUs, summing to 75 s.", "Our DFT code, r²SCAN relaxation, 2 runs (8 atoms): 12 s (60 k-points, 6 steps) and 14 s (120 k-points, 2 steps) on 16 vCPUs.", "Our DFT code, r²SCAN single point with band energies (8 atoms, 72 k-points, bands at 126 k-points): 8 s on 16 vCPUs (AMD EPYC).", "Our DFT code, r²SCAN single point with band energies, 2 runs (8 atoms, 72 k-points): 23 s (bands at 25 k-points) and 32 s (bands at 15 k-points) on 4 vCPUs.", "Our DFT code, r²SCAN+SOC single point with band energies, 2 runs (8 atoms, 36 k-points): 11 s (bands at 13 k-points) and 13 s (with a search for the band edges over many further k-points) on 16 vCPUs.", "Together these used 25 vCPU-minutes."]}}